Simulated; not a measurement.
{"formula": "SrAs2", "space_group": "P2_1/m", "property": "orbital make-up of the electronic states", "method": {"name": "r²SCAN+rVV10, with Löwdin's projections of the states", "program": "our DFT code", "known_error": "In our tests on 61 crystals, our DFT code and VASP agreed within 0.05 eV on a centre and 1 point on a share nine times in ten, but another choice of orbitals often changes a share by 10 to 60% of itself, and typically moves a centre by 0.1 eV, or by 0.3 for an early metal's d and 0.7 for a metal's p."}, "notes": ["Our DFT code projects the states on free atoms' orbitals, made orthogonal by Löwdin's method, and our own script averages over energy, so counts and shares are approximate.", "A shell's centre is the mean energy of the middle 80% of its filled states, over all its element's atoms, and its marks are the means around their 10% and 90% points. Its count includes its share of the bonds, so a formally empty shell has one too.", "Energies are from the Fermi level, and states are counted down to −17 eV. A shell may have gaps between its marks, so its centre is a mean and needn't be a level. Weight in a distant band can pull a mark far out, and the centre too.", "Densities of states are of both spins, and are converged to about 5%, except beside narrow peaks and in dips. Those at the Fermi level are averaged over about 0.1 eV, so beside a steep edge they take in its tail.", "The rest of the states lies in shells that aren't named, such as most elements' outer s, or in no orbital, as between the atoms. Most metals' empty p shells aren't projected on, so their neighbours' counts and shares take in part of that weight.", "The empty d shell of Sr is projected on for the shares, and not for the counts.", "The d shell of Sr is wide enough to take in part of the neighbours' states, so its weight at the Fermi level can be too high."], "caution": "The crystal's structure or ground state is in some doubt; see the notes after the results.", "values": {"filled_shells": {"As 4s": {"electrons_per_atom": 1.8, "centre_eV": -10.99, "lower_mark_eV": -13.3, "upper_mark_eV": -6.6}, "As 4p": {"electrons_per_atom": 3.8, "centre_eV": -3.14, "lower_mark_eV": -6.6, "upper_mark_eV": -1.1}}, "states_at_the_fermi_level_per_eV_per_atom": 0.05, "mean_states_per_eV_per_atom_in_ranges_from_the_fermi_level": {"−1.5 to 0 eV": 0.33, "−0.3 to 0 eV": 0.1, "0 to 0.3 eV": 0.06, "0 to 1.5 eV": 0.38}, "shares_at_the_fermi_level_percent": {"As 4p": 70, "Sr 4d": 14, "As 4s": 10, "the rest": 6}, "states_at_the_fermi_level_per_eV_per_atom_of_its_element": {"Sr 4d": 0.021, "As 4s": 0.007, "As 4p": 0.053}}, "structure": {"cell": {"a": 4.618, "b": 3.849, "c": 8.712, "beta": 98.99}, "sites": [["Sr", "2e", 0.0999, 0.25, 0.2227], ["As", "2e", 0.4412, 0.25, 0.9057], ["As", "2e", 0.6645, 0.25, 0.4794]], "relaxed_in": "r²SCAN+rVV10", "starting_structure": "a calculated one, made by putting other elements into a structure from the Materials Project or the Crystallography Open Database and relaxing it with the learned potential PET-OMat"}, "ground_state": {"method": "r²SCAN+rVV10", "program": "our DFT code", "energy_above_hull_meV_per_atom": 23, "magnetic_order": "none"}, "notes_on_the_results": {"notes": ["Within 1.5 eV of the Fermi level the density of states, per eV and atom and averaged over about 0.1 eV, is highest (0.77) at +1.40 eV. Within 1.5 eV of the Fermi level it is lowest (0.030) at +0.05 eV.", "The remaining notes are on the crystal's structure and ground state.", "The ground state's bands, in r²SCAN+rVV10, touch or overlap only slightly, and that functional can close a real gap."]}, "run_times": {"this_property": ["Our DFT code, r²SCAN+rVV10 single point with density of states, 2 runs (6 atoms, 288 k-points, 2,040-point k-mesh for the density of states): 23 to 26 s each on 16 vCPUs (AMD EPYC).", "Of these, the runs added for the analysis of the shells (methods run: r²SCAN+rVV10) used 6.1 vCPU-minutes.", "Of these, the runs added for the analysis of the Fermi level (methods run: r²SCAN+rVV10) used 6.9 vCPU-minutes.", "A calculation may also rest on runs that weren't added for it."]}}